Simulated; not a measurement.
{"formula": "Al4Sb3As", "space_group": "P-43m", "property": "a dopant's or impurity's charge states, levels and formation energy", "of": {"defect": "Si on Al's site"}, "series": ["Guests on Al's site in Al4Sb3As (P-43m)", "Si on Al's site in different crystals"], "results": {"r²SCAN+rVV10": {"method": {"name": "r²SCAN+rVV10 supercell at one k-point, searched from several starting structures in PBEsol, corrected for its size, and set against HSE06's band edges, with the energies of the states that are stable or nearly so from a larger supercell of 96 atoms at four k-points", "program": "VASP 6.6.1 for the supercells and the alignment of the band edges, and our DFT code for the host's permittivities, gap in HSE06 and competing phases, with our own scripts for the search, the relaxations and the size correction", "known_error": "As it's run here, 16 levels of single donors were 0.12 eV from measured ones on average, or 39% of their mean depth. It gave no value for 4 more, which may be the harder ones. The tests of the method as it's run here weren't blind: the calculation, and our rules for which values count, were refined after results on those cases had been seen, though nothing was fitted to them. With earlier builds and no larger supercell, a blind test missed our pass mark on 20 donors, whose depths were 0.15 eV from measured ones on average (75% of the mean depth). Formation energies were checked only for 8 interstitial 3d metals in Si, and were 0.43 eV (16%) from measured ones on average, and mostly too low.", "formation_energies": "They are VASP's, all shifted by under 0.01 eV, which is our DFT code's difference from it on single points at a charge of +1, each with its own elements. That is because VASP's PAW files here are lighter."}, "values": {"host_band_gap_in_HSE06_eV": 1.42, "stable_charges": [1, 0], "transition_levels": [{"charges": "+1/0", "rests_on": "a hydrogen-like model with r²SCAN's band mass", "above_valence_band_eV": 1.4, "below_conduction_band_eV": 0.02, "kind": "shallow donor"}], "formation_energy_with_fermi_level_at_valence_band_top_eV": {"+1": 0.0, "0": 1.4}, "formation_energy_with_fermi_level_in_mid_gap_eV": 0.71, "growth_for_these_energies": {"favours_the_defect": "most", "chemical_potentials_from_elements_at_0_K_eV": {"Si": 0.0, "Al": -0.48}, "in_equilibrium_with": ["the phases into which the crystal would decompose, in its place", "elemental Sb", "elemental Si", "solid AlSb from the Materials Project"]}}, "bader_charges": {"method": "Bader's partition of r²SCAN+rVV10's density in our DFT code, on VASP's structures and spins, in units of e. They are usually much smaller than formal charges.", "by_the_cell's_charge": {"+1": {"guest": 0.42, "atom_that_it_replaces": 1.91, "nearest_neighbours": [{"element": "Sb", "count": 3, "mean_charge": -1.31, "in_the_perfect_crystal": -1.87}, {"element": "As", "count": 1, "mean_charge": -1.63, "in_the_perfect_crystal": -2.03}]}}}, "second_code": {"method": "Our DFT code repeated the stable states in r²SCAN+rVV10 as single points on VASP's structures and spins, with its own PAW files and its own energies of the elements. It then searched each for a lower electronic state, with the spin free and the atoms held. The structures, the band edges, any change in a larger supercell and any hydrogen-like estimate are taken from the first calculation, so those aren't checked.", "formation_energy_from_the_elements_in_mid_gap": {"VASP_eV": 1.19, "dft_eV": 1.19, "difference_as_percent": -0.2}, "search_by_charge": {"+1": "It found no state more than 0.05 eV lower."}}}, "HSE06": {"method": {"name": "HSE06 supercell at one k-point, with the atoms relaxed from where r²SCAN+rVV10 left them after a search in PBEsol, and corrected for its size, with r²SCAN+rVV10's changes of energy in a larger supercell of 96 atoms at four k-points", "program": "Our DFT code, after the semilocal runs in VASP 6.6.1, with our own scripts for the search, the relaxations and the size correction", "known_error": "As it's run here, 19 levels of single donors were 0.10 eV from measured ones on average, or 32% of their mean depth. It gave no value for 1 more, which may be the harder ones. The tests of the method as it's run here weren't blind: the calculation, and our rules for which values count, were refined after results on those cases had been seen, though nothing was fitted to them. With an earlier build of VASP, no larger supercell and the atoms held, a blind test missed our pass mark on 20 donors, whose depths were 0.13 eV from measured ones on average (59% of the mean depth)."}, "values": {"host_band_gap_eV": 1.42, "stable_charges": [1, 0], "transition_levels": [{"charges": "+1/0", "rests_on": "a hydrogen-like model with r²SCAN's band mass", "above_valence_band_eV": 1.4, "below_conduction_band_eV": 0.02, "kind": "shallow donor"}]}}, "DD-RSH-CAM": {"method": {"name": "DD-RSH-CAM supercell at one k-point, with the atoms relaxed from where r²SCAN+rVV10 left them after a search in PBEsol, and corrected for its size, with r²SCAN+rVV10's changes of energy in a larger supercell of 96 atoms at four k-points", "program": "Our DFT code, after the semilocal runs in VASP 6.6.1, with our own scripts for the search, the relaxations and the size correction", "known_error": "As it's run here, 20 levels of single donors were 0.15 eV from measured ones on average, or 50% of their mean depth, and mostly too deep. The tests of the method as it's run here weren't blind: the calculation, and our rules for which values count, were refined after results on those cases had been seen, though nothing was fitted to them. With an earlier build of VASP, no larger supercell and the atoms held, a blind test missed our pass mark on 17 donors, whose depths were 0.19 eV from measured ones on average (79% of the mean depth)."}, "values": {"host_band_gap_eV": 1.47, "stable_charges": [1, 0], "transition_levels": [{"charges": "+1/0", "rests_on": "a hydrogen-like model with r²SCAN's band mass", "above_valence_band_eV": 1.45, "below_conduction_band_eV": 0.02, "kind": "shallow donor"}]}}}, "agreement": "The functionals r²SCAN+rVV10, HSE06 and DD-RSH-CAM agree that this defect can turn positive (a donor level), and that it is stable at a charge of +1 and 0. A level counts here however deep it is, and needn't dope the crystal. The one level that can be compared is (+1/0): r²SCAN+rVV10, HSE06 and DD-RSH-CAM make it shallow by the same hydrogen-like model, and differ by under 1% of the gap. These results aren't independent: the hybrids start from r²SCAN+rVV10's structures and spins, or from each other's, and try no other charge, and r²SCAN+rVV10 takes HSE06's band edges.", "formation_energy_from_the_elements_in_mid_gap": {"about": "The guest comes from its element at 0 K, and any atom that it replaces returns to its own, so no compound limits their chemical potentials. The Fermi level is in the middle of HSE06's gap, and each method has its own lowest charge there. The elements have r²SCAN's structures and magnetic orders in each method, but for weak moments and moves worth under 0.05 eV, and any change that r²SCAN found in a larger supercell is added in each. Unless it's noted otherwise, the r²SCAN and rev-vdW-DF2 values are VASP's, shifted by our DFT code's difference from it on single points in r²SCAN. The HSE06 value comes from the same code and supercells as its levels, with no dispersion forces. The rev-vdW-DF2 value comes from single points in VASP on r²SCAN's structures and spins, at each charge within 0.5 eV of the lowest in r²SCAN. HSE06's and rev-vdW-DF2's formation energies haven't been checked against measurements.", "r²SCAN+rVV10": {"program": "VASP, shifted towards our DFT code", "charge": 1, "energy_eV": 1.19}, "HSE06": {"program": "our DFT code", "charge": 1, "energy_eV": 1.27, "by_charge_with_fermi_level_at_valence_band_top_eV": {"+1": 0.56}}, "rev-vdW-DF2": {"program": "VASP, shifted towards our DFT code", "charge": 1, "energy_eV": 1.1}, "agreement": {"on_the_sign": "they agree", "spread_eV": 0.17, "spread_as_percent_of_the_mean_size": 14}}, "explaining_quantities": {"about": "These are for the first supercell, and the charges that came out stable, except those whose energy is only an estimate. Each functional relaxes from the last one's structure, and stops once it's predicted to gain under 8 meV more (16 in r²SCAN, after its first step), so distances may be a few hundredths of an Å off its own minimum, or still the last one's. One k-point can split bonds that should be equal, by as much as 6% for a soft centre in a narrow gap, and so a splitting of that size doesn't show a real distortion. A guest's move off its site may be false too. Orbitals are Kohn–Sham ones at the supercell's one k-point, which misses the band edges, and count from that functional's own valence-band top with no correction for the cell's charge, so they aren't transition levels. The nearest atoms needn't all be bonded.", "host_band_edges_on_r²SCAN+rVV10's_structure_with_the_mean_potentials_aligned": {"r²SCAN+rVV10": {"valence_band_top_eV": 0.0, "conduction_band_bottom_eV": 1.13}, "HSE06": {"valence_band_top_eV": -0.26, "conduction_band_bottom_eV": 1.17}}, "host_static_permittivity_in_r²SCAN_principal_values": [11.3, 11.3, 11.3], "r²SCAN+rVV10": {"moments_and_shares": "within VASP's atomic spheres", "nearest_atoms_of_the_replaced_atom_Å": {"As": [2.51], "Sb": [2.65, 2.65, 2.65]}, "by_charge": {"+1": {"no_atom_moved_in_this_functional": true, "nearest_atoms_Å": {"As": [2.45], "Sb": [2.6, 2.6, 2.6]}, "guest_off_its_site_Å": 0.03, "largest_move_of_a_host_atom_Å": 0.09, "the_cell's_moment_μB": 0, "highest_filled_orbital": {"eV": -0.53, "percent_on_the_guest": 0}, "lowest_empty_orbital": {"eV": 1.38, "percent_on_the_guest": 20}}}}, "HSE06": {"moments_and_shares": "Hirshfeld's and Voronoi's, in our DFT code", "nearest_atoms_of_the_replaced_atom_Å": {"As": [2.51], "Sb": [2.65, 2.65, 2.65]}, "by_charge": {"+1": {"no_atom_moved_in_this_functional": true, "nearest_atoms_Å": {"As": [2.45], "Sb": [2.6, 2.6, 2.6]}, "guest_off_its_site_Å": 0.03, "largest_move_of_a_host_atom_Å": 0.09, "the_cell's_moment_μB": 0, "highest_filled_orbital": {"eV": -0.58, "percent_on_the_guest": 0}, "lowest_empty_orbital": {"eV": 1.73, "percent_on_the_guest": 10}}}}, "DD-RSH-CAM": {"moments_and_shares": "Hirshfeld's and Voronoi's, in our DFT code", "nearest_atoms_of_the_replaced_atom_Å": {"As": [2.51], "Sb": [2.65, 2.65, 2.65]}, "by_charge": {"+1": {"no_atom_moved_in_this_functional": true, "nearest_atoms_Å": {"As": [2.45], "Sb": [2.6, 2.6, 2.6]}, "guest_off_its_site_Å": 0.03, "largest_move_of_a_host_atom_Å": 0.09, "the_cell's_moment_μB": 0, "highest_filled_orbital": {"eV": -0.57, "percent_on_the_guest": 0}, "lowest_empty_orbital": {"eV": 1.78, "percent_on_the_guest": 9}}}}}, "structure": {"host": {"relaxed_in": "r²SCAN+rVV10", "relaxed_by": "our DFT code", "cell": {"a": 6.035}, "sites": [["Al", "4e", 0.2401, 0.2401, 0.2401], ["Sb", "3c", 0, 0.5, 0.5], ["As", "1a", 0, 0, 0]], "starting_structure": "an ordered model of a disordered alloy, made by putting other elements into a structure from the Materials Project or the Crystallography Open Database and relaxing it with the learned potential PET-OMat"}, "defect_in_r²SCAN+rVV10": {"supercell_vectors_Å": [[-6.035, -6.035, 6.035], [-6.035, 6.035, 6.035], [-6.035, 0.0, -12.07]], "the_16_nearest_atoms_from_the_guest_by_charge_Å": {"+1": [["As", -1.41, -1.41, -1.41], ["Sb", 1.53, 1.51, -1.46], ["Sb", -1.47, 1.51, 1.53], ["Sb", 1.53, -1.46, 1.52], ["Al", 0.01, -2.9, -2.9], ["Al", -2.9, -2.9, 0.01], ["Al", -2.91, 0.01, -2.9], ["Al", -0.06, 3.11, -2.9], ["Al", -2.91, 3.11, -0.06], ["Al", -0.05, -2.91, 3.13], ["Al", 3.13, -2.92, -0.06], ["Al", -2.91, -0.07, 3.13], ["Al", 3.13, -0.07, -2.92], ["Al", 0.01, 3.1, 3.11], ["Al", 3.12, 3.1, 0.01], ["Al", 3.12, 0.01, 3.12]]}}}, "notes": {"on all the methods": ["Charges from +1 to −1 were calculated, in a supercell of 48 atoms whose images lie 10.5 Å apart. There, at one mean-value k-point, away from Γ, VASP relaxed 23 defect structures with PBEsol, and then, with r²SCAN+rVV10, the best at each charge that the defect held. A relaxation stops, often at its first step in the second functional, once it is predicted to gain under 4 meV more in the first or 8 meV in the second (16 after its first step), and that gain is counted. One that runs out of steps may have up to 50 meV left. The size correction (after Kumagai and Oba) uses a static permittivity of 11.3. Of the structures in PBEsol, 12 began from random distortions, at charges of +1, 0 and −1. Where PBEsol left other forms near the best there, the lowest few were relaxed in r²SCAN+rVV10 too. That stage found no clearly lower state that is counted.", "Only the nearest neighbours are listed, so longer bonds may be left out.", "Every value leaves out spin–orbit coupling, which in r²SCAN+rVV10 narrows the host's gap by 0.18 eV (16%).", "The host was relaxed with its symmetry kept. On a coarser k-mesh that both codes took, VASP's gap with the supercell's PAW files differs from our DFT code's in HSE06 by +0.018 eV (+1.3%), and in DD-RSH-CAM by +0.088 eV (+6.0%). The conduction-band bottom is set by our DFT code's gap, so depths below it from VASP's cells would change by as much against VASP's own.", "DD-RSH-CAM's share of exact exchange comes from the electronic permittivity in r²SCAN, and wasn't made self-consistent. Fitted to the screening in the random-phase approximation on r²SCAN's bands, its inverse range is 1.16 Å⁻¹.", "The search can still miss a lower structure. In 91 settled defects of a random sample, twelve further random starting structures at each charge that they held lowered the least energy at some Fermi level by over 0.1 eV in 11, in r²SCAN's first supercell. The median of those falls was 0.4 eV (17% of the gap), and the largest 1.9 eV. Counting unstable charges too, 27 of 424 states fell by over 0.1 eV. This record's values include no such further random structures.", "To scale any error here, 0.1 eV is 7% of this crystal's gap in HSE06. The tests and other runs of ours that the methods' notes cite mostly used earlier builds of the programs."], "on r²SCAN+rVV10": ["Aligned by the mean electrostatic potential, HSE06's valence-band top lies 0.26 eV below r²SCAN+rVV10's, and its conduction-band bottom 0.04 eV above r²SCAN+rVV10's, whose gap is 1.13 eV with the supercell's settings. Unless it is said below, a deep level stays put while those edges move, so its depth changes by that edge's shift.", "With r²SCAN+rVV10, VASP also relaxed the states that are stable or nearly so in a larger supercell, of 96 atoms whose images lie 14.8 Å apart, and corrected them likewise. That changed their energies by +0.02 eV at +1 and +0.06 eV at 0. In that cell they and the perfect crystal were last relaxed with four k-points in place of one, which by itself changed their energies by up to 0.01 eV, except that a state with a trapped or a widely spread carrier kept one, and takes that change from a state without it. The results include those changes, while the structures are the first cell's. Any other charge takes the change of the nearest one that was repeated. Counting from the valence-band top, the first cell alone gave (+1/0) shallow, about 0.021 eV from the conduction-band bottom by a hydrogen-like model.", "The level (+1/0) is shallow: no deeper state of its electron was found by a search that began in PBEsol, and a hydrogen-like model with a calculated band mass of 0.2 free-electron masses binds it by roughly 0.021 eV.", "At a charge of +1, it has 1 As at 2.45 Å and 3 Sb at 2.60 Å, where Al had 1 As at 2.51 Å and 3 Sb at 2.65 Å.", "These energies put the crystal 26 meV per atom above its competing phases of other formulas, which is within the functional's error, so it is taken as level with them, which narrows the chemical potentials' range or fixes them.", "With the Fermi level at the valence-band top, the formation energy is 3.24 eV at a charge of −1. By these runs that charge is never stable, and in a larger cell the defect may not keep it.", "The chemical potentials rest on energies at 0 K in r²SCAN+rVV10, by our DFT code, of the elements, the host and any competing phases, each relaxed within its symmetry and searched for lower magnetic states in small cells. Those phases were picked from lists of known and predicted crystals by earlier calculations and learned potentials' estimates, so one may have been missed. Unmeasured cells that seem to be only the host with a little of the guest weren't counted."], "on HSE06": ["Our DFT code then relaxed the perfect cell and three of the defect's structures in HSE06, on the same lattice but without dispersion forces. The perfect cell's atoms moved by up to 0.01 Å, which gained 0.00 eV, and the defect's structures were given the same moves beforehand. The valence-band top and the gap of 1.42 eV are HSE06's by our DFT code for the crystal's own cell, whose atoms were relaxed likewise, but on a k-mesh and with its symmetry kept. That hardly changed the gap.", "At each structure's end our DFT code searched for a lower electronic state, with the net spin free. The atoms were held in that search, so it can miss a state that is lower only once they have moved. For the states that count it found none more than 0.03 eV lower.", "With r²SCAN+rVV10, VASP also relaxed the states that are stable or nearly so in a larger supercell, of 96 atoms whose images lie 14.8 Å apart, and corrected them likewise. That changed their energies by +0.02 eV at +1 and +0.06 eV at 0. In that cell they and the perfect crystal were last relaxed with four k-points in place of one, which by itself changed their energies by up to 0.01 eV, except that a state with a trapped or a widely spread carrier kept one, and takes that change from a state without it. HSE06 wasn't run in that cell, and its energies at those charges are given the same changes. Any other charge takes the change of the nearest one that was repeated.", "As the Fermi level rises through the gap, the defect's charge goes from +1 to 0. (+1/0) is shallow: no deeper state of its electron was found, and a hydrogen-like model with a calculated band mass of 0.2 free-electron masses binds it by roughly 0.021 eV. No negative state was found to be stable in the gap (though the crossing (+1/−1) lies only 0.15 eV inside the conduction band).", "Counting from the valence-band top, the study from r²SCAN+rVV10's energies, in the same gap, has (+1/0) shallow, about 0.021 eV from the conduction-band bottom by a hydrogen-like model.", "At a charge of +1, it has 1 As at 2.45 Å and 3 Sb at 2.60 Å, where Al had 1 As at 2.52 Å and 3 Sb at 2.65 Å.", "The defect's own relaxation in HSE06 gained 0.00 eV at +1, 0.00 eV at 0 and 0.02 eV at −1.", "A shallow level's depth isn't the hybrid's own, since the model takes the mass and permittivity that the study in r²SCAN used."], "on DD-RSH-CAM": ["Our DFT code then relaxed the perfect cell and three of the defect's structures in DD-RSH-CAM, on the same lattice but without dispersion forces. The perfect cell's atoms hardly moved. The valence-band top and the gap of 1.47 eV are DD-RSH-CAM's by our DFT code for the crystal's own cell, whose atoms were relaxed likewise, but on a k-mesh and with its symmetry kept. That hardly changed the gap. DD-RSH-CAM's share of exact exchange falls from 100% at short range to 10% at long range, which is the inverse of the crystal's electronic permittivity, and is half way between at 0.4 Å.", "At each structure's end our DFT code searched for a lower electronic state, with the net spin free. The atoms were held in that search, so it can miss a state that is lower only once they have moved. For the states that count it found none more than 0.03 eV lower.", "With r²SCAN+rVV10, VASP also relaxed the states that are stable or nearly so in a larger supercell, of 96 atoms whose images lie 14.8 Å apart, and corrected them likewise. That changed their energies by +0.02 eV at +1 and +0.06 eV at 0. In that cell they and the perfect crystal were last relaxed with four k-points in place of one, which by itself changed their energies by up to 0.01 eV, except that a state with a trapped or a widely spread carrier kept one, and takes that change from a state without it. DD-RSH-CAM wasn't run in that cell, and its energies at those charges are given the same changes. Any other charge takes the change of the nearest one that was repeated.", "As the Fermi level rises through the gap, the defect's charge goes from +1 to 0. (+1/0) is shallow: no deeper state of its electron was found, and a hydrogen-like model with a calculated band mass of 0.2 free-electron masses binds it by roughly 0.021 eV. No negative state was found to be stable in the gap (though the crossing (+1/−1) lies only 0.10 eV inside the conduction band).", "Counting from the valence-band top, the study from r²SCAN+rVV10's energies, in HSE06's gap of 1.4 eV, has (+1/0) shallow, about 0.021 eV from the conduction-band bottom by a hydrogen-like model.", "At a charge of +1, it has 1 As at 2.45 Å and 3 Sb at 2.60 Å, where Al had 1 As at 2.51 Å and 3 Sb at 2.65 Å.", "The defect's own relaxation in DD-RSH-CAM gained 0.00 eV at +1, 0.00 eV at 0 and 0.01 eV at −1.", "A shallow level's depth isn't the hybrid's own, since the model takes the mass and permittivity that the study in r²SCAN used."]}, "run_times": ["HSE06 single point, with a search for lower states, in our DFT code (48 atoms): 87 s on 8 vCPUs (AMD EPYC).", "HSE06 relaxation, with a search for lower states, in our DFT code (48 atoms): 15 s on one H200.", "HSE06 band edges of the host in our DFT code (8 atoms): 7 s on 16 vCPUs (AMD EPYC).", "HSE06 relaxation of the host's own cell in our DFT code (8 atoms): 12 s on 8 vCPUs (Intel Xeon).", "HSE06 band edges of the host in our DFT code (8 atoms): 7 s on 8 vCPUs (AMD EPYC).", "HSE06 relaxation, with a search for lower states, in our DFT code, 3 runs (48 atoms): 96 to 267 s each on 8 vCPUs (AMD EPYC, Intel Xeon).", "DD-RSH-CAM single point, with a search for lower states, in our DFT code (48 atoms): 124 s on 8 vCPUs (AMD EPYC).", "DD-RSH-CAM relaxation, with a search for lower states, in our DFT code, 4 runs (48 atoms): 78 to 492 s each on 8 vCPUs (AMD EPYC, Intel Xeon).", "DD-RSH-CAM band edges of the host in our DFT code (8 atoms): 8 s on 16 vCPUs (AMD EPYC).", "DD-RSH-CAM relaxation of the host's own cell in our DFT code (8 atoms): 22 s on 8 vCPUs (Intel Xeon).", "DD-RSH-CAM band edges of the host in our DFT code (8 atoms): 44 s on 8 vCPUs (Intel Xeon).", "HSE06 single point of a reference in our DFT code, 2 runs (1 to 2 atoms): 7 to 11 s each on 8 vCPUs (AMD EPYC).", "r²SCAN+rVV10 single point, with a search for lower states, in our DFT code, 2 runs (48 atoms): 66 to 94 s each on 8 vCPUs (Intel Xeon).", "r²SCAN+rVV10 single point of a reference in our DFT code, 2 runs (1 to 2 atoms): 3 to 4 s each on 8 vCPUs (AMD EPYC)."]}